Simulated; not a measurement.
{"formula": "(H3O)4(SO4)2·9H2O", "space_group": "Cm", "property": "relaxed structure and formation energy", "method": {"name": "r²SCAN+rVV10", "program": "dft", "known_error": "On molecular and organic crystals with hydrogen in our tests, none with a Hubbard U, it put 14 formation energies 0.1 eV per atom below their measured enthalpies, and made volumes 5% too small, on average. Its competing phases and elements may have used any of our builds. Put on one zero, their energies agreed within 0.13 meV per atom in nine of ten, but about one magnetic run in fifty ended in another state."}, "notes": ["A learned potential took the relaxation's first steps, and DFT finished it. No distortion of lower symmetry was looked for, except any that an order of spins or orbitals brings, so the crystal may be unstable against one.", "The hull is built from a list of measured and predicted phases of these elements, in the same method. Most of those were relaxed by a learned potential and then loosely by DFT, which in a few left the potential's cell as it was.", "The formation energy leaves out zero-point energy, which matters with so much hydrogen.", "The cohesive energy is relative to free atoms, and not to free molecules.", "A label such as H1 counts that element's sites, in the structure's order.", "The relaxed crystal is itself among the listed phases, one from the Materials Project.", "In a crystal of molecules, the gap in r²SCAN+rVV10 was typically 35 to 45% narrower than by G₀W₀ in our tests."], "caution": "Some of these results are doubtful; see the notes after them.", "values": {"formation_energy_eV_per_atom": -1.133, "energy_above_hull_meV_per_atom": 0, "cohesive_energy_eV_per_atom": 3.7, "band_gap_eV": 5.91, "gap_is_direct": true, "least_direct_gap_eV": 5.91, "density_g_per_cm3": 1.63, "volume_Å3_per_atom": 8.26, "magnetic_order": "none", "dimensions_of_bonding": 0, "is_polar": true, "nearest_neighbours_Å": {"H–O": 0.97, "S–O": 1.47}, "neighbours": {"H1, H2, H4, H5, H6, H9, H11, H13 and H14": "1 O at 0.98 to 1.02 Å, facing 1 O at 1.55 to 1.74 Å (O–H···O 171 to 178°)", "H3 and H10": "2 O (1 at 1.05 to 1.10 and 1 at 1.34 to 1.42 Å) (178° apart)", "H7, H12, H15 and H16": "1 O at 0.97 to 0.98 Å, facing 1 O at 1.76 to 1.81 Å (O–H···O 158 to 177°)", "H8": "1 O at 1.06 Å, facing 1 O at 1.43 Å (O–H···O 174°)", "S": "4 O (2 at 1.47, 1 at 1.49 and 1 at 1.50 Å)", "O1, O3 and O6": "3 H at 1.00 to 1.10 Å", "O2, O9 and O12": "2 H at 0.98 to 0.99 Å (106 to 108° apart)", "O4, O7, O10 and O11": "1 S at 1.47 to 1.50 Å", "O5 and O8": "3 H (2 at 0.97 to 0.99 and 1 at 1.34 to 1.42 Å)"}, "lowest_mixture_of_other_formulas": [{"formula": "(H5O2)2(SO4)·4H2O", "space_group": "Cc", "share_of_atoms": 0.731, "formation_energy_eV_per_atom": -1.122, "structure_is_from": "the Materials Project"}, {"formula": "(H5O2)2(SO4)", "space_group": "P-42_1c", "share_of_atoms": 0.269, "formation_energy_eV_per_atom": -1.153, "structure_is_from": "the Materials Project"}], "energy_above_that_mixture_meV_per_atom": -3}, "measured": ["Measured at 189 K: a = 6.287 Å, b = 26.876 Å, c = 5.936 Å and β = 112.26° (Mootz and Merschenz-Quack, Zeitschrift für Naturforschung B, 1987; COD 7228504). The relaxed volume is 5.7% smaller. In the measured cell, the relaxed fractional coordinates put every atom but H within 0.17 Å of its measured place, and every H within 0.35 Å. A measured place of H is often rough, above all where it was found with X-rays, which hardly see H and put it too near the atom that it is bonded to.", "Measured: volume 8.76 Å³/atom (diffraction)."], "structure": {"cell": {"a": 6.131, "b": 26.41, "c": 5.792, "beta": 111.07}, "sites": [["H", "2a", 0, 0, 0], ["H", "2a", 0.2346, 0, 0.7308], ["H", "4b", 0.0007, 0.2319, 0.2447], ["H", "4b", 0.0321, 0.0963, 0.2642], ["H", "4b", 0.0257, 0.2029, 0.526], ["H", "4b", 0.0733, 0.3951, 0.828], ["H", "4b", 0.0732, 0.4226, 0.5826], ["H", "4b", 0.0986, 0.0335, 0.475], ["H", "4b", 0.2273, 0.3277, 0.5771], ["H", "4b", 0.2473, 0.4672, 0.8917], ["H", "4b", 0.2372, 0.1955, 0.4132], ["H", "4b", 0.3202, 0.4194, 0.3417], ["H", "4b", 0.3557, 0.0299, 0.104], ["H", "4b", 0.3677, 0.2745, 0.8912], ["H", "4b", 0.4209, 0.2186, -0.0081], ["H", "4b", 0.4623, 0.347, 0.7852], ["S", "4b", 0.393, 0.1287, 0.1652], ["O", "2a", 0.1924, 0, 0.546], ["O", "2a", 0.2664, 0, 0.0164], ["O", "2a", 0.8309, 0, 0.9845], ["O", "4b", 0.0148, 0.4207, 0.2551], ["O", "4b", 0.1411, 0.4228, 0.7628], ["O", "4b", 0.116, 0.2194, 0.429], ["O", "4b", 0.1398, 0.1191, 0.051], ["O", "4b", 0.3599, 0.2512, 0.0219], ["O", "4b", 0.3869, 0.3178, 0.6826], ["O", "4b", 0.4416, 0.1623, 0.3841], ["O", "4b", 0.4846, 0.1517, -0.0135], ["O", "4b", 0.4913, 0.4182, 0.4]], "relaxed_in": "r²SCAN+rVV10", "before_relaxation": {"source": "a calculated one from the Materials Project", "space_group": "Cm", "cell": {"a": 6.31, "b": 27.035, "c": 5.933, "beta": 112.34}, "sites": [["H", "2a", 0, 0, 0], ["H", "2a", 0.2266, 0, 0.7442], ["H", "4b", 0.0206, 0.2318, 0.2538], ["H", "4b", 0.0345, 0.0957, 0.2741], ["H", "4b", 0.0424, 0.2022, 0.5364], ["H", "4b", 0.0692, 0.3964, 0.8447], ["H", "4b", 0.0719, 0.4215, 0.5972], ["H", "4b", 0.0904, 0.0335, 0.4851], ["H", "4b", 0.246, 0.3265, 0.5948], ["H", "4b", 0.2456, 0.4672, 0.8931], ["H", "4b", 0.2529, 0.1943, 0.4315], ["H", "4b", 0.3206, 0.4191, 0.3447], ["H", "4b", 0.358, 0.0296, 0.1195], ["H", "4b", 0.3983, 0.2731, 0.9044], ["H", "4b", 0.4425, 0.2173, 0.0129], ["H", "4b", 0.4809, 0.3447, 0.8069], ["S", "4b", 0.4, 0.129, 0.1854], ["O", "2a", 0.1793, 0, 0.5605], ["O", "2a", 0.2698, 0, 0.0319], ["O", "2a", 0.8326, 0, 0.9787], ["O", "4b", 0.0173, 0.42, 0.2751], ["O", "4b", 0.1288, 0.4241, 0.7764], ["O", "4b", 0.1318, 0.2177, 0.4423], ["O", "4b", 0.1481, 0.1208, 0.0739], ["O", "4b", 0.3938, 0.2511, 0.0387], ["O", "4b", 0.4052, 0.3164, 0.6986], ["O", "4b", 0.4571, 0.1626, 0.4018], ["O", "4b", 0.4858, 0.1506, 0.0059], ["O", "4b", 0.4901, 0.4194, 0.403]]}}, "notes_on_the_results": {"notes": ["The strongest bonds, judged by their lengths, form separate groups or atoms of several kinds, and the shortest contact between those is H–O at 1.43 Å. Between atoms other than H it is O–O at 2.48 Å.", "The formation energy is relative to H₂ molecules, orthorhombic S₈ and O₂ molecules.", "Learned potentials relaxed some other structures of this formula and put them higher, and DFT didn't calculate them, so one may still be lower.", "No moments survive from a start with parallel spins.", "The band gap is direct, at Γ. The valence bands are as high at the zone-boundary point k = (0, 1, 0), to within 0.01 eV. Here k is in the reciprocal axes of the conventional cell."]}, "run_times": {"relaxation_and_ground_state": ["The learned potential PET-MAD, first guess at the structure, which DFT may not use (53 atoms): 28 s on 4 vCPUs (AMD EPYC).", "r²SCAN+rVV10 single point (53 atoms, 32 k-points, spin-polarised): 33 s on 16 vCPUs (Intel Xeon).", "r²SCAN+rVV10 relaxation, 2 runs (53 atoms): 44 s (32 k-points, 11 steps) and 51 s (96 k-points, 2 steps) on 16 vCPUs (Intel Xeon).", "r²SCAN+rVV10 single point with band energies, 2 runs (53 atoms, 32 k-points): 23 s (bands at 10 k-points) and 39 s (bands at 48 k-points) on 16 vCPUs (Intel Xeon).", "Together these used 53 vCPU-minutes."]}}